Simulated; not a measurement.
{"formula": "NbVS4", "space_group": "Pm", "property": "relaxed structure and formation energy", "method": {"name": "r²SCAN+rVV10", "program": "dft", "known_error": "On layered crystals in our tests, it missed measured formation enthalpies by 0.08 eV per atom and volumes by 1.9% on average. Its competing phases and elements may have used any of our builds. Put on one zero, their energies agreed within 0.13 meV per atom in nine of ten, but about one magnetic run in fifty ended in another state."}, "notes": ["The hull is built from a list of measured and predicted phases of these elements, in the same method. Most of those were relaxed by a learned potential and then loosely by DFT, which in a few left the potential's cell as it was.", "In our tests the cohesive energies of 22 transition metals missed by 0.4 eV per atom on average, and a compound carries its elements' errors in proportion.", "A label such as S1 counts that element's sites, in the structure's order.", "The formation energy is relative to bcc Nb, bcc V and orthorhombic S₈.", "Its gap is called direct or indirect in the zone of the magnetic cell, which is twice as large as the crystal's primitive cell and folds its bands.", "Without a U, the gap in r²SCAN+rVV10 of a compound with moments on an open d shell can be several times too narrow.", "r²SCAN+rVV10 can choose the wrong magnetic order, or give one to a crystal that really has none."], "values": {"formation_energy_eV_per_atom": -1.132, "energy_above_hull_meV_per_atom": 39, "cohesive_energy_eV_per_atom": 5.13, "band_gap_eV": 0.43, "gap_is_direct": false, "least_direct_gap_eV": 0.51, "density_g_per_cm3": 4.01, "volume_Å3_per_atom": 18.76, "magnetic_order": "antiferromagnetic", "kind_of_order_is_decided_in_this_method": true, "net_moment_μB_per_formula_unit": 0.0, "dimensions_of_bonding": 2, "is_polar": true, "nearest_neighbours_Å": {"V–S": 2.39, "Nb–S": 2.44}, "neighbours": {"Nb": "6 S (2 at 2.44 and 4 at 2.46 Å), 4 V (2 at 3.25 and 2 at 3.28 Å) and 2 Nb at 3.27 Å [NbS₆ trigonal prism]", "V": "6 S (1 at 2.39 and 5 at 2.40 Å), 4 Nb (2 at 3.25 and 2 at 3.28 Å) and 2 V at 3.27 Å [VS₆ trigonal prism]", "S1": "2 V at 2.40 Å and 1 Nb at 2.44 Å", "S2": "2 V at 2.40 Å and 1 Nb at 2.44 Å", "S3": "1 V at 2.39 Å and 2 Nb at 2.46 Å", "S4": "1 V at 2.40 Å and 2 Nb at 2.46 Å"}, "lowest_mixture_of_other_formulas": [{"formula": "NbVS5", "space_group": "P2_1/m", "share_of_atoms": 0.518, "formation_energy_eV_per_atom": -1.025, "structure_is_by_analogy": true}, {"formula": "Nb4VS8", "space_group": "P6_3/mmc", "share_of_atoms": 0.301, "formation_energy_eV_per_atom": -1.393, "structure_is_from": "the Materials Project"}, {"formula": "V5S8", "space_group": "C2/m", "share_of_atoms": 0.181, "formation_energy_eV_per_atom": -1.218, "structure_is_from": "the Materials Project"}], "energy_above_that_mixture_meV_per_atom": 39}, "structure": {"cell": {"a": 5.652, "b": 3.274, "c": 6.374, "beta": 107.37}, "sites": [["Nb", "1a", 0, 0, 0], ["V", "1b", 0.4978, 0.5, 0.0003], ["S", "1a", 0.2561, 0, 0.753], ["S", "1a", 0.4228, 0, 0.2478], ["S", "1b", 0.7371, 0.5, 0.748], ["S", "1b", 0.9079, 0.5, 0.2538]], "relaxed_in": "r²SCAN+rVV10", "before_relaxation": {"source": "a calculated one from the Open Quantum Materials Database", "space_group": "Amm2", "cell": {"a": 3.276, "b": 13.031, "c": 5.65}, "sites": [["Nb", "2a", 0, 0, 0], ["V", "2b", 0.5, 0, 0.4985], ["S", "4d", 0, 0.1151, 0.6561], ["S", "4e", 0.5, 0.1193, 0.1777]]}}, "notes_on_the_results": {"notes": ["DFT reaches this structure both by itself and after a learned potential has taken the relaxation's first steps. No distortion of lower symmetry was looked for, except any that an order of spins or orbitals brings, so the crystal may be unstable against one.", "The crystal's relaxation began in space group Amm2 with 6 atoms in the primitive cell, and didn't keep that symmetry.", "Through its 6 S, Nb shares edges with 2 Nb and 4 V. Through its 6 S, V shares edges with 4 Nb and 2 V.", "The strongest bonds, judged by their lengths, form layers, and the shortest contact between those is S–S at 3.55 Å.", "Another structure of this formula, one from OQMD in space group Amm2, lies 5 meV per atom above the crystal, which counts as a tie, and its volume is about 2% larger."]}, "run_times": {"relaxation_and_ground_state": ["The learned potential PET-OMat, first guess at the structure, which DFT may not use (6 atoms): 15 s on 4 vCPUs (AMD EPYC).", "r²SCAN+rVV10 single point, 9 runs (6 atoms): from 10 s (384 k-points, light settings) to 22 s (512 k-points, spin-polarised, light settings) on 4 vCPUs (AMD EPYC), summing to 2.4 min.", "r²SCAN+rVV10 single point, 11 runs (spin-polarised, light settings): from 9 s (12 atoms, 192 k-points) to 40 s (24 atoms, 128 k-points) on 16 vCPUs (AMD EPYC), summing to 3.5 min.", "r²SCAN+rVV10 relaxation, 10 runs (spin-polarised): from 11 s (6 atoms, 112 k-points, 6 steps) to 32 s (12 atoms, 432 k-points, 2 steps) on 16 vCPUs (AMD EPYC), summing to 3.3 min.", "r²SCAN+rVV10 single point with band energies, 3 runs (12 atoms, 384 k-points, spin-polarised): from 17 s (bands at 30 k-points) to 35 s (bands at 178 k-points) on 16 vCPUs (AMD EPYC), summing to 73 s.", "Together these used 2.3 vCPU-hours."]}}